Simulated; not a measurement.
{"formula": "TaRh2Te6", "space_group": "C2/m", "property": "optical response and colour of a metal", "method": {"name": "r²SCAN+rVV10", "program": "dft", "known_error": "In our tests on 21 metals, its reflectance near 633 nm missed the measured one by 4 percentage points in the median, but by 19 to 28 in copper, TiN and AuAl₂, and in an earlier test by 38 in VN."}, "notes": ["The spectrum is that of independent particles, without local fields or spin–orbit coupling. The free electrons' damping isn't calculated, but taken as 0.1 eV. The transitions between bands are smeared by 0.1 eV, and their lifetimes, which would smooth peaks and dips, are left out.", "A reflectance is a flat surface's at normal incidence, and the colour is that of its mirror reflection in daylight. They and ε are means over polarisations. The film is free-standing and has that mean ε, and the sunlight is AM1.5G. The sphere is far smaller than the wavelength, and a value for a range is a mean over photon energy.", "The lowest plasmon is taken as the first energy at which ε₁ rises through zero with an ε₂ under 2, or under 5 if that zero is sharp. The strongest peak of energy loss can lie far higher. Over 8 eV ε₁ often grazes zero, so the plasmon can be many eV wide, and another zero could have counted. Its energy hasn't been tested against measurement."], "values": {"unscreened_plasma_energy_of_free_electrons_eV": 3.0, "least_unscreened_plasma_energy_over_polarisations_eV": 2.37, "polarisation_of_plasmon_and_onset": "in the direction in which the crystal conducts best", "lowest_plasmon_eV": 18.65, "interband_onset_eV": null, "reflectance_percent": {"450 nm": 48, "550 nm": 47, "633 nm": 49, "650 nm": 49}, "permittivity_at_633_nm": {"ε1": 3.7, "ε2": 17}, "interband_ε2": {"0.5 eV": 56, "0.75 eV": 37, "1 eV": 26, "1.25 eV": 22, "1.5 eV": 19, "2 eV": 17, "3 eV": 12, "5 eV": 6.7}, "colour_CIELAB": {"L*": 75, "a*": 1, "b*": 0, "C*": 1}, "sunlight_absorbed_by_an_opaque_piece_percent": 48, "daylight_through_a_10_nm_film_percent": 27, "width_of_hyperbolic_range_eV": 0.0, "absorption_of_a_small_sphere_in_water_um2_per_um3": {"400 to 700 nm": 16, "700 to 1350 nm": 6.0}, "mean_interband_ε2_from_800_to_2500_nm": 30}, "structure": {"cell": {"a": 20.283, "b": 3.89, "c": 5.744, "beta": 90.89}, "sites": [["Rh", "4i", 0.3368, 0, 0.4777], ["Ta", "2a", 0, 0, 0], ["Te", "4i", 0.1202, 0, 0.7953], ["Te", "4i", 0.217, 0, 0.2748], ["Te", "4i", 0.4515, 0, 0.7002]], "relaxed_in": "r²SCAN+rVV10", "starting_structure": "a calculated one from the Open Quantum Materials Database"}, "ground_state": {"method": "r²SCAN+rVV10", "program": "dft", "energy_above_hull_meV_per_atom": 79, "magnetic_order": "none"}, "notes_on_the_results": {"notes": ["The free electrons' plasma energy is 3.00 eV (3.9 at 17° from a, 2.5 along b and 2.4 at 16° from c). The plasmon is given for light polarised in the direction in which the crystal conducts best. That polarisation's ε₁ first rises through zero at 1.84 eV, but with an ε₂ of 17 that is too damped to count as a plasmon. The lowest zero that is sharp, or has little loss, is the plasmon at 18.65 eV.", "For light polarised in the direction in which the crystal conducts best, the ε₂ of the transitions between bands is already over 1 at 0.3 eV, the lowest energy that is looked at, so no onset is given. A clear window, in which it stays under 1 just above the plasmon, is looked for only where the plasmon lies under 5 eV.", "At 633 nm, by axis, ε is −1.4 + 16i at 33° from a, 2.9 + 19i at 34° from c and 9.6 + 17i along b. Depending on the polarisation, the reflectance runs from 46 to 51%, a contrast of 6 points by the unrounded values.", "The absorption of a small sphere of it in water has no strong, clear peak between 0.5 and 5 eV, but rises to 69 μm² per μm³ by 5 eV. The sphere's plasmon needs ε₁ near −3.5 and a small ε₂.", "From 0.3 eV, the lowest energy that is looked at, to 2.26 eV, ε₁ is negative for one polarisation and positive for another, and that is the widest of several such stretches. But to count as hyperbolic it has to be larger in size than ε₂ in both, and no such range is 0.05 eV wide. Within that stretch it comes nearest at 0.39 eV, where ε is −48 + 92i at 26° from a and 25 + 63i at 25° from c."]}, "run_times": {"this_property": ["r²SCAN+rVV10 single point with independent-particle optics (9 atoms, 288 k-points, 144-point k-mesh for the optics, 150 bands, k·p interpolation between the k-points): 42 s on 16 vCPUs (AMD EPYC)."]}}